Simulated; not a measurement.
{"title": "Selective deposition: H₂ [hydrogen] on what Ru(tmm)(CO)₃ [tricarbonyl(trimethylenemethane)ruthenium] leaves on AlN(0001), with NH₂ on three in four of the top Al atoms and NH₃ on the rest", "notation": "A star marks what is bound to the surface. ·H marks a molecule or ligand that has taken up a hydrogen. tmm is trimethylenemethane and CO is carbonyl. Where an atom is called the face's, it may be the fragment's.", "series": [{"series": "Selective deposition: H₂ [hydrogen] on what Ru(tmm)(CO)₃ [tricarbonyl(trimethylenemethane)ruthenium] leaves on each surface", "what_changes": "the surface"}, {"series": "Selective deposition: H₂ [hydrogen] on what each precursor leaves on AlN(0001), with NH₂ on three in four of the top Al atoms and NH₃ on the rest", "what_changes": "the precursor"}, {"series": "Selective deposition: each co-reactant on what Ru(tmm)(CO)₃ [tricarbonyl(trimethylenemethane)ruthenium] leaves on AlN(0001), with NH₂ on three in four of the top Al atoms and NH₃ on the rest", "what_changes": "the co-reactant"}], "method": {"slab": "The slab was cut from the bulk crystal, with 4 bilayers, and H on three in four of the back's N atoms, which fills its bands. The lowest 2 bilayers and those H are held. The best arrangements from annealing with the learned potential PET-MAD-S were at most 0.01 eV lower in DFT. It carries the product of the fastest first reaction that was found, Ru(tmm)(CO)₃ → Ru(tmm)(CO)₂* + CO. For this record DFT relaxed all but the 57 held atoms of the slab's 159 (Al₄₈RuC₆H₄₂N₆₀O₂), in a periodic cell of 10.75 by 10.75 Å at 120° (1.00 nm²) that is 32.5 Å high.", "dft": "Plane-wave PAW DFT, with a cutoff of 540 eV (around which the plane waves fade out), the Γ point alone, Gaussian smearing of 0.01 eV and a dipole correction. Each gas is one molecule in a box, at the same cutoff. Structures were converged on r²SCAN+rVV10's own forces, to 0.03 eV/Å unless a doubt says otherwise, by our optimiser, in which a learned potential only chooses the next point. Each energy is then a single point with a search for lower electronic states, magnetic ones included. The values in HSE06-D3(BJ), optB88-vdW, rev-vdW-DF2 and ωB97M-V are such single points on r²SCAN+rVV10's structures, and not those methods' own minima or saddles.", "search_for_poses": "The bound state is the lowest unreacted one that the searches for reactions met, so only places near the reacting sites were tried.", "search_for_reactions": "The sorts of reaction were chosen by rule, from the molecule's groups and the face's sites. Each was searched with the potential PET-MAD (PET-MAD-S 1.6, learned from r²SCAN without spin), with D3(BJ) added, from many docked starts at a few sites of each kind, by climbing from half-made bonds and by driving them. A second search with a learned potential proposed further paths. DFT followed the likeliest paths of the likeliest sorts, going by their tops and by how firmly their products are held. A product is its own path's, and a lower one may lie at another site. A saddle has a negative curvature in DFT, and was followed down on both sides. No barrier was searched for between the gas, the bound state and a path's own start. A lower path, or another reaction altogether, may exist.", "warnings": "The optimiser's points go through the program's interface for dynamics, which can warn of a trajectory's energy whenever the search jumps to an unrelated structure. A real change of electronic state at a given structure shows against its single point, and is then listed as a doubt.", "states": "All of these are r²SCAN+rVV10's, unless a key names another method. An atom's number is its place in the cell, and a bonded neighbour is any atom within about 1.3 times the sum of the covalent radii, which at a saddle can be a mere contact. Energies count from the surface before the step, with any arriving gas far away. An imaginary wavenumber is from DFT's curvature along a direction that the optimiser's model gave, so its size is a lower limit. A slab's gap and edges are those of the whole thin slab at its k-points, surface states and underside included, so they aren't the material's own. Where a molecule has no bound empty level, its LUMO is a state of its box. The dipole is the whole cell's, and is positive where its positive end is on top. Lists of vibrations hold the other atoms still, and so can give a smaller imaginary one. Positions are those of the molecule and the atoms that hold it, with the vacuum along +z."}, "known_errors": ["This method's transition states missed our check against measurements: r²SCAN+rVV10 put 18 of 19, mostly of small molecules on silicon and metals, lower against the gas than experiments do, and was off by 0.38 eV on average (76% of their mean size, or 3.7 decades in a rate at 250 °C), and rev-vdW-DF2 by 0.30 eV (59%). A second check judged r²SCAN+rVV10's mean errors by pass marks that we fixed beforehand. Its measurements are mostly of small molecules, and its desorptions mostly of weakly bound ones, near 200 K. The 55 free-energy barriers to desorption from metals were 22% off, mostly too high, which passes, but is no better than guessing one value for all (rev-vdW-DF2 was 30% off, mostly too low, and misses). Without Au and Ag r²SCAN+rVV10's error is 32%, which would miss. The 31 on bare oxides and graphite were 18% off, which passes (rev-vdW-DF2 was 29% off, and misses). The 20 prefactors of desorption were 1.5 decades off, mostly too high, which only just passes, but is no better than guessing one value for all. The 16 free-energy barriers to a first reaction on metals were 26% off, mostly too low, which misses (rev-vdW-DF2 was 26% off, mostly too low, and misses). The 14 free-energy barriers to a layer's decomposition on metals were 51% off, mostly too high, which misses, and is no better than guessing one value for all (rev-vdW-DF2 was 50% off, and misses). The worst was four times too high, in a perfect layer that left its fragments no free site, and 3 more layers gave no value. The 10 chances that a precursor reacts at a collision were 4.2 decades off, too high in 8, which misses, and is no better than guessing one value for all (rev-vdW-DF2 was 4.0 decades off, too high in 8, and misses). About half of those references are our estimates from the dose that saturates a face, whereas the calculation is for its best site. The 12 chances that H₂ or CH₄ reacts at a collision with a metal were 1.6 decades off, too high in 12, which passes (rev-vdW-DF2 was 1.0 decades off, too high in 10, and passes). The 43 full layers' densities were 27% off, which misses. On metals the outcome was right for 42 of 43 molecules that react on heating, and 18 of 27 that leave whole, which misses. Another 5 of its slowest cases hadn't ended. No rate was checked for a precursor of Mo, Ru or Hf, on a native oxide, or for any precursor on a layer.", "In r²SCAN+rVV10, 39 bound states moved by 0.02 eV on average (1% of the binding), and by 0.2 eV at most. The tops of 34 fastest reactions moved by 0.11 eV (11% of the barrier): four were lower by 0.1 to 0.5 eV, and three were higher, the worst by 0.8 and 1.2 eV. Once a slower reaction's top fell by 0.5 eV, which made it the fastest. Both searches share their potentials and their rules for sites, so they can miss the same path.", "Outside the rates, energies are electronic ones, extrapolated to no smearing, with no zero-point, thermal or entropy terms and no spin–orbit coupling. They hold for this slab and coverage, and the slab's size wasn't varied for this case.", "The face is one ideal slab, without steps, defects or impurities other than any that its description names, and it carries one such molecule in each cell.", "These are calculated steps on ideal slabs, and no forecast of whether or where a film grows, even where the methods agree. A rule that we built on such steps called 22 of 50 published cases of selective deposition rightly (44%), where always saying “no selectivity” gets 25."], "doubts": ["The fragment is taken as given. By r²SCAN+rVV10 at 250 °C and 10 Pa it forms at 10^-12.6 s⁻¹ for each site. That first reaction has doubts of its own.", "Some of these results are doubtful; see the notes after them."], "binding": {"value": {"quantity": "adsorption energy, which is negative where it binds. With its sign turned it's the barrier to desorption, if none lies in the way of adsorption", "eV": {"r²SCAN+rVV10": -0.08, "HSE06-D3(BJ)": -0.09, "optB88-vdW": -0.12, "rev-vdW-DF2": -0.09, "ωB97M-V": -0.09}, "agreement": "The slab's 5 methods with dispersion agree on the sign, and span 0.04 eV, about a value near zero."}, "held_by": "no bond or hydrogen bond, going by distances", "shortest_distances_Å": {"its H to the face's H": 2.48}, "states": {"the surface alone": {"bonded_neighbours_Å": {"H128": "N126 1.01"}, "bader_charges_e": {"H128": 0.36}, "gap_eV": {"r²SCAN+rVV10": 2.76, "HSE06-D3(BJ)": 3.19}, "band_edges_from_the_vacuum_eV": {"r²SCAN+rVV10": {"highest_filled": -5.84, "lowest_empty": -3.09}, "HSE06-D3(BJ)": {"highest_filled": -6.35, "lowest_empty": -3.16}}, "dipole_e_Å": -1.27}, "the free molecule": {"bonded_neighbours_Å": {"H160": "H161 0.74", "H161": "H160 0.74"}, "bader_charges_e": {"H160": 0.0, "H161": 0.0}, "homo_lumo_gap_eV": {"r²SCAN+rVV10": 10.91, "HSE06-D3(BJ)": 11.49}}, "the bound molecule": {"bonded_neighbours_Å": {"H128": "N126 1.01", "H160": "H161 0.74", "H161": "H160 0.74"}, "bader_charges_e": {"H128": 0.37, "H160": 0.0, "H161": 0.0, "sum over the atoms from the gas": 0.0}, "gap_eV": {"r²SCAN+rVV10": 2.78, "HSE06-D3(BJ)": 3.21}, "dipole_e_Å": -1.26}}, "vibrations": {"method": "r²SCAN+rVV10, harmonic, with imaginary wavenumbers written as negative", "moving_atoms": "H2", "zero_point_energy_less_the_reactants_eV": 0.04, "wavenumbers_per_cm": [4382, 263, 182, 146, 108, 23]}, "positions_Å": "N126 -0.85 -4.89 16.92; H128 -0.34 -4.26 17.52; H160 -0.93 -3.52 19.91; H161 -0.40 -3.05 19.68"}, "reactions": [{"sort": "displacement of the whole fragment from the face", "equation": "Ru(tmm)(CO)₂* + H₂ → Ru(tmm)(CO)₂(H₂), which leaves the face", "reacting_bonds": {"where_the_path's_search_began": "at the grafted Ru", "bonds_to_form": ["Ru145–H161"], "bonds_to_break": ["Ru145–N113"], "pairs_that_the_search_drew_together": ["Ru145–H160"], "bonds_free_to_break_or_stay": ["H160–H161"]}, "outcome": "One saddle was found on the path.", "values": [{"quantity": "barrier, from the bound molecule to the highest saddle", "eV": {"r²SCAN+rVV10": 0.83, "HSE06-D3(BJ)": 0.83, "optB88-vdW": 0.8, "rev-vdW-DF2": 0.77, "ωB97M-V": 0.86}, "agreement": "The slab's 5 methods with dispersion span 0.09 eV, or 11% of r²SCAN+rVV10's value."}, {"quantity": "energy of the highest saddle, from the reactants apart", "eV": {"r²SCAN+rVV10": 0.75, "HSE06-D3(BJ)": 0.73, "optB88-vdW": 0.68, "rev-vdW-DF2": 0.69, "ωB97M-V": 0.77}, "agreement": "The slab's 5 methods with dispersion agree on the sign, and span 0.09 eV, or 12% of r²SCAN+rVV10's value."}, {"quantity": "reaction energy with all the products on the surface, from the reactants apart", "eV": {"r²SCAN+rVV10": -0.02, "HSE06-D3(BJ)": -0.1, "optB88-vdW": 0.04, "rev-vdW-DF2": -0.04, "ωB97M-V": -0.08}, "agreement": "The slab's 5 methods with dispersion disagree on the sign, and span 0.14 eV."}, {"quantity": "reaction energy with the by-product in the gas, from the reactants apart", "eV": {"r²SCAN+rVV10": 0.49, "HSE06-D3(BJ)": 0.43, "optB88-vdW": 0.65, "rev-vdW-DF2": 0.4, "ωB97M-V": 0.46}, "agreement": "The slab's 5 methods with dispersion agree on the sign, and span 0.25 eV, or 51% of r²SCAN+rVV10's value."}, {"quantity": "desorption energy of the by-product, which includes the surface's relaxation afterwards, with no barrier searched for", "eV": {"r²SCAN+rVV10": 0.51, "HSE06-D3(BJ)": 0.53, "optB88-vdW": 0.61, "rev-vdW-DF2": 0.43, "ωB97M-V": 0.54}, "agreement": "The slab's 5 methods with dispersion agree on the sign, and span 0.18 eV, or 35% of r²SCAN+rVV10's value."}], "notes": ["Where two minima follow each other on the path, the saddle between them wasn't located. They can differ in conformation or in bonding."], "states": [{"state": "the path's start", "is": "a minimum", "energy_eV": -0.08, "lengths_Å": {"Ru145–H161": 4.16, "Ru145–N113": 2.45, "Ru145–H160": 4.87, "H160–H161": 0.74}, "bonded_neighbours_Å": {"N113": "H114 1.02, H115 1.03, Al87 1.94, Ru145 2.45", "Ru145": "C158 1.87, C156 1.88, C147 2.07, C148 2.17, C149 2.27, C146 2.28, N113 2.45", "H160": "H161 0.74", "H161": "H160 0.74"}, "bader_charges_e": {"N113": -1.51, "Ru145": 0.86, "H160": 0.0, "H161": 0.0, "sum over the atoms from the gas": 0.0}, "gap_eV": {"r²SCAN+rVV10": 2.78, "HSE06-D3(BJ)": 3.21}, "dipole_e_Å": -1.26}, {"state": "intermediate 1", "is": "a minimum", "energy_eV": -0.08, "lengths_Å": {"Ru145–H161": 4.53, "Ru145–N113": 2.45, "Ru145–H160": 5.25, "H160–H161": 0.74}}, {"state": "the saddle", "is": "a saddle", "energy_eV": 0.75, "lengths_Å": {"Ru145–H161": 2.44, "Ru145–N113": 3.59, "Ru145–H160": 2.96, "H160–H161": 0.75}, "angles_deg": {"N113–Ru145–H161": 59, "H160–H161–Ru145": 128}, "imaginary_wavenumber_per_cm": 68, "bonded_neighbours_Å": {"N113": "H114 1.01, H115 1.02, Al87 1.88", "Ru145": "C158 1.87, C156 1.89, C147 2.07, C148 2.13, C149 2.26, C146 2.27", "H160": "H161 0.75", "H161": "H160 0.75"}, "bader_charges_e": {"N113": -1.53, "Ru145": 0.81, "H160": 0.01, "H161": -0.03}, "gap_eV": {"r²SCAN+rVV10": 2.54, "HSE06-D3(BJ)": 3.47}, "dipole_e_Å": -0.98}, {"state": "intermediate 2", "is": "a minimum", "energy_eV": -0.03, "lengths_Å": {"Ru145–H161": 1.76, "Ru145–N113": 4.22, "Ru145–H160": 1.78, "H160–H161": 0.85}}, {"state": "the path's end", "is": "a minimum", "energy_eV": -0.02, "lengths_Å": {"Ru145–H161": 1.76, "Ru145–N113": 4.32, "Ru145–H160": 1.79, "H160–H161": 0.85}, "bonded_neighbours_Å": {"N113": "H114 1.01, H115 1.02, Al87 1.87", "Ru145": "H161 1.76, H160 1.79, C158 1.89, C156 1.90, C147 2.07, C148 2.19, C146 2.25, C149 2.25", "H160": "H161 0.85, Ru145 1.79", "H161": "H160 0.85, Ru145 1.76"}, "bader_charges_e": {"N113": -1.53, "Ru145": 0.81, "H160": 0.01, "H161": -0.02}, "gap_eV": {"r²SCAN+rVV10": 2.89, "HSE06-D3(BJ)": 3.48}, "dipole_e_Å": -0.98}, {"state": "the surface after the step", "is": "a minimum", "bonded_neighbours_Å": {"N113": "H114 1.01, H115 1.02, Al87 1.87"}, "bader_charges_e": {"N113": -1.53}, "gap_eV": {"r²SCAN+rVV10": 2.89, "HSE06-D3(BJ)": 3.47}, "band_edges_from_the_vacuum_eV": {"r²SCAN+rVV10": {"highest_filled": -5.23, "lowest_empty": -2.34}, "HSE06-D3(BJ)": {"highest_filled": -5.87, "lowest_empty": -2.4}}, "dipole_e_Å": -0.85}, {"state": "the leaving gas", "is": "a molecule of RuC₆H₈O₂", "lengths_Å": {"Ru145–H161": 1.77, "Ru145–H160": 1.77, "H160–H161": 0.85}, "bonded_neighbours_Å": {"Ru145": "H161 1.77, H160 1.77, C158 1.90, C156 1.90, C147 2.07, C148 2.19, C149 2.25, C146 2.25", "H160": "H161 0.85, Ru145 1.77", "H161": "H160 0.85, Ru145 1.77"}, "bader_charges_e": {"Ru145": 0.8, "H160": -0.01, "H161": -0.01}, "homo_lumo_gap_eV": {"r²SCAN+rVV10": 5.03, "HSE06-D3(BJ)": 5.94}}], "vibrations_at_its_top": {"method": "r²SCAN+rVV10, harmonic, with imaginary wavenumbers written as negative", "moving_atoms": "C6H10NO2Ru", "zero_point_energy_less_the_reactants_eV": 0.04, "wavenumbers_per_cm": [4186, 3536, 3383, 3220, 3209, 3208, 3122, 3116, 3112, 2043, 1979, 1613, 1505, 1502, 1485, 1383, 1354, 1051, 1041, 1014, 965, 959, 903, 862, 840, 830, 805, 773, 748, 746, 581, 570, 565, 521, 510, 508, 491, 475, 467, 440, 431, 420, 410, 344, 312, 299, 281, 270, 207, 131, 121, 100, 93, 86, 53, 46, 27, 16, 15, -116]}, "positions_Å": {"the saddle": "Al87 1.80 0.01 15.07; N113 1.87 0.07 16.94; H114 1.83 -0.86 17.34; H115 1.00 0.50 17.26; Ru145 2.59 0.44 20.44; C146 3.08 -1.52 21.48; C147 4.12 -0.55 21.42; C148 3.81 0.65 22.17; C149 4.70 -0.29 20.15; H150 3.10 -2.35 20.79; H151 2.56 -1.67 22.42; H152 4.51 1.49 22.11; H153 3.27 0.56 23.10; H154 5.44 0.51 20.07; H155 4.78 -1.09 19.43; C156 0.93 0.81 21.27; O157 -0.02 1.07 21.87; C158 2.86 2.19 19.84; O159 3.13 3.30 19.66; H160 1.04 -1.68 19.08; H161 0.97 -1.21 19.66", "the surface after the step": "Al87 1.80 0.00 15.06; N113 1.88 0.10 16.92; H114 1.85 -0.79 17.40; H115 1.02 0.56 17.24"}}, {"sort": "transfer of its hydrogen to the fragment's tmm", "equation": "Ru(tmm)(CO)₂* + H₂ → RuH(CO)₂(tmm·H)*, and then RuC₆H₈O₂ leaves to the gas", "reacting_bonds": {"where_the_path's_search_began": "with its hydrogen going to a CH₂ bonded to one C and one Ru", "bonds_to_form": ["H161–C146", "Ru145–H160"], "bonds_to_break": ["H160–H161"], "bonds_free_to_break_or_stay": ["Ru145–C146"]}, "outcome": "Two saddles were found on the path. The product has a lower form, which a learned potential found and DFT relaxed, and the way to it wasn't calculated. The reaction energy is that form's. The by-product was then taken away and the rest relaxed by DFT, with no saddle for its leaving searched for.", "doubts": ["Some of these results are doubtful; see the notes after them."], "values": [{"quantity": "barrier, from the bound molecule to the highest saddle", "eV": {"r²SCAN+rVV10": 0.83, "HSE06-D3(BJ)": 0.83, "optB88-vdW": 0.8, "rev-vdW-DF2": 0.78, "ωB97M-V": 0.87}, "agreement": "The slab's 5 methods with dispersion span 0.09 eV, or 11% of r²SCAN+rVV10's value."}, {"quantity": "energy of the highest saddle, from the reactants apart", "eV": {"r²SCAN+rVV10": 0.75, "HSE06-D3(BJ)": 0.74, "optB88-vdW": 0.68, "rev-vdW-DF2": 0.69, "ωB97M-V": 0.77}, "agreement": "The slab's 5 methods with dispersion agree on the sign, and span 0.09 eV, or 12% of r²SCAN+rVV10's value."}, {"quantity": "reaction energy with all the products on the surface, from the reactants apart", "eV": {"r²SCAN+rVV10": -0.58, "HSE06-D3(BJ)": -0.7, "optB88-vdW": -0.54, "rev-vdW-DF2": -0.53, "ωB97M-V": -0.65}, "agreement": "The slab's 5 methods with dispersion agree on the sign, and span 0.17 eV, or 29% of r²SCAN+rVV10's value."}, {"quantity": "reaction energy with the by-product in the gas, from the reactants apart", "eV": {"r²SCAN+rVV10": 0.03, "HSE06-D3(BJ)": -0.08, "optB88-vdW": 0.19, "rev-vdW-DF2": -0.01, "ωB97M-V": -0.04}, "agreement": "The slab's 5 methods with dispersion disagree on the sign, and span 0.27 eV."}, {"quantity": "desorption energy of the by-product, which includes the surface's relaxation afterwards, with no barrier searched for", "eV": {"r²SCAN+rVV10": 0.6, "HSE06-D3(BJ)": 0.62, "optB88-vdW": 0.73, "rev-vdW-DF2": 0.52, "ωB97M-V": 0.6}, "agreement": "The slab's 5 methods with dispersion agree on the sign, and span 0.21 eV, or 35% of r²SCAN+rVV10's value."}], "notes": ["Where two minima follow each other on the path, the saddle between them wasn't located. They can differ in conformation or in bonding."], "states": [{"state": "saddle 1", "is": "a saddle", "energy_eV": 0.75, "lengths_Å": {"H161–C146": 2.74, "Ru145–H160": 2.98, "H160–H161": 0.75, "Ru145–C146": 2.27}, "angles_deg": {"H160–H161–C146": 118, "Ru145–C146–H161": 57, "H161–H160–Ru145": 38, "C146–Ru145–H160": 73}, "imaginary_wavenumber_per_cm": 62, "bonded_neighbours_Å": {"Ru145": "C158 1.87, C156 1.89, C147 2.07, C148 2.13, C149 2.26, C146 2.27", "C146": "H151 1.08, H150 1.08, C147 1.42, Ru145 2.27", "H160": "H161 0.75", "H161": "H160 0.75"}, "bader_charges_e": {"Ru145": 0.81, "C146": -0.16, "H160": 0.01, "H161": -0.03, "sum over the atoms from the gas": -0.02}, "gap_eV": {"r²SCAN+rVV10": 2.54, "HSE06-D3(BJ)": 3.46}, "dipole_e_Å": -0.98, "other_bonds_since_the_reactants": "N113–Ru145 parted"}, {"state": "the settled product", "bonded_neighbours_Å": {"Ru145": "H160 1.55, C156 1.87, C158 1.88, C148 2.22, C149 2.22, C147 2.24", "C146": "H150 1.09, H161 1.09, H151 1.09, C147 1.50", "H160": "Ru145 1.55", "H161": "C146 1.09"}, "bader_charges_e": {"Ru145": 0.74, "C146": 0.03, "H160": -0.04, "H161": 0.03}, "gap_eV": {"r²SCAN+rVV10": 2.2, "HSE06-D3(BJ)": 3.19}, "dipole_e_Å": -0.63}, {"state": "the product without its by-product", "gap_eV": {"r²SCAN+rVV10": 2.89, "HSE06-D3(BJ)": 3.47}, "dipole_e_Å": -0.85}], "notes_on_the_results": {"doubts": ["Its by-product was taken away and the rest relaxed. A short scan of any bond that held it met nothing harder than the reaction itself, but no saddle was searched for, so the rate is an upper limit.", "At saddle 1 none of the step's own bonds is clearly forming or breaking: each is either well beyond a bond's length or little changed by the unstable mode, in which H160 moves most. So it's either a very loose saddle or that of another motion on the way, such as a group's turning. Values that rest on it are this path's, and a better path may lie lower."]}}, {"sort": "displacement of the fragment's CO", "equation": "Ru(tmm)(CO)₂* + H₂ → Ru(tmm)(CO)(H₂)* + CO", "reacting_bonds": {"where_the_path's_search_began": "at the grafted Ru", "bonds_to_form": ["Ru145–H161"], "bonds_to_break": ["Ru145–C156"], "pairs_that_the_search_drew_together": ["Ru145–H160"], "bonds_free_to_break_or_stay": ["H160–H161"]}, "outcome": "Two saddles were found on the path.", "reference": "Its energies count from another form of the surface, 0.04 eV below the prepared one in r²SCAN+rVV10, unlike the binding's. A barrier from the bound molecule, and the rates, take each state from its own form of the surface, and the plain difference of the two states' energies is 0.04 eV smaller.", "values": [{"quantity": "barrier, from the bound molecule to the highest saddle", "eV": {"r²SCAN+rVV10": 2.13, "HSE06-D3(BJ)": 2.08, "optB88-vdW": 2.11, "rev-vdW-DF2": 2.14, "ωB97M-V": 2.24}, "agreement": "The slab's 5 methods with dispersion span 0.16 eV, or 8% of r²SCAN+rVV10's value."}, {"quantity": "energy of the highest saddle, from the reactants apart", "eV": {"r²SCAN+rVV10": 2.05, "HSE06-D3(BJ)": 1.99, "optB88-vdW": 1.99, "rev-vdW-DF2": 2.06, "ωB97M-V": 2.15}, "agreement": "The slab's 5 methods with dispersion agree on the sign, and span 0.16 eV, or 8% of r²SCAN+rVV10's value."}, {"quantity": "reaction energy with all the products on the surface, from the reactants apart", "eV": {"r²SCAN+rVV10": 1.34, "HSE06-D3(BJ)": 1.14, "optB88-vdW": 1.31, "rev-vdW-DF2": 1.35, "ωB97M-V": 0.92}, "agreement": "The slab's 5 methods with dispersion agree on the sign, and span 0.43 eV, or 32% of r²SCAN+rVV10's value."}, {"quantity": "reaction energy with the by-product in the gas, from the reactants apart", "eV": {"r²SCAN+rVV10": 1.52, "HSE06-D3(BJ)": 1.34, "optB88-vdW": 1.55, "rev-vdW-DF2": 1.52, "ωB97M-V": 1.11}, "agreement": "The slab's 5 methods with dispersion agree on the sign, and span 0.44 eV, or 29% of r²SCAN+rVV10's value."}, {"quantity": "desorption energy of the by-product, which includes the surface's relaxation afterwards, with no barrier searched for", "eV": {"r²SCAN+rVV10": 0.19, "HSE06-D3(BJ)": 0.19, "optB88-vdW": 0.24, "rev-vdW-DF2": 0.17, "ωB97M-V": 0.19}, "agreement": "The slab's 5 methods with dispersion agree on the sign, and span 0.07 eV, or 37% of r²SCAN+rVV10's value."}], "notes": ["HSE06-D3(BJ)'s values are less sure, since the program warned of saddle 1 (dispersion reference change)."], "states": [{"state": "saddle 2", "is": "a saddle", "energy_eV": 2.05, "lengths_Å": {"Ru145–H161": 1.81, "Ru145–C156": 2.74, "Ru145–H160": 1.76, "H160–H161": 0.85}, "angles_deg": {"C156–Ru145–H161": 69, "H160–H161–Ru145": 73}, "imaginary_wavenumber_per_cm": 127, "bonded_neighbours_Å": {"Ru145": "H160 1.76, H161 1.81, C158 1.78, C148 2.13, C149 2.15, C147 2.24", "C156": "O157 1.13", "H160": "H161 0.85, Ru145 1.76", "H161": "H160 0.85, Ru145 1.81"}, "bader_charges_e": {"Ru145": 0.76, "C156": 1.1, "H160": 0.0, "H161": -0.05}, "gap_eV": {"r²SCAN+rVV10": 1.82, "HSE06-D3(BJ)": 2.07}, "dipole_e_Å": -1.28, "other_bonds_since_the_reactants": "Ru145–C146 parted"}, {"state": "the path's end", "is": "a minimum", "energy_eV": 1.34, "lengths_Å": {"Ru145–H161": 1.78, "Ru145–C156": 4.84, "Ru145–H160": 1.73, "H160–H161": 0.86}, "bonded_neighbours_Å": {"Ru145": "H160 1.73, H161 1.78, C158 1.85, C147 2.05, C148 2.16, C149 2.19, C146 2.28, N113 2.46", "C156": "O157 1.13", "H160": "H161 0.86, Ru145 1.73", "H161": "H160 0.86, Ru145 1.78"}, "bader_charges_e": {"Ru145": 0.74, "C156": 1.2, "H160": 0.02, "H161": -0.06}, "gap_eV": {"r²SCAN+rVV10": 2.53, "HSE06-D3(BJ)": 3.0}, "dipole_e_Å": -1.2}, {"state": "the surface after the step", "is": "a minimum", "lengths_Å": {"Ru145–H161": 1.78, "Ru145–H160": 1.73, "H160–H161": 0.86}, "bonded_neighbours_Å": {"Ru145": "H160 1.73, H161 1.78, C158 1.85, C147 2.05, C148 2.16, C149 2.19, C146 2.28, N113 2.46", "H160": "H161 0.86, Ru145 1.73", "H161": "H160 0.86, Ru145 1.78"}, "bader_charges_e": {"Ru145": 0.74, "H160": 0.02, "H161": -0.06}, "gap_eV": {"r²SCAN+rVV10": 2.48, "HSE06-D3(BJ)": 2.96}, "band_edges_from_the_vacuum_eV": {"r²SCAN+rVV10": {"highest_filled": -5.48, "lowest_empty": -3.01}, "HSE06-D3(BJ)": {"highest_filled": -6.05, "lowest_empty": -3.09}}, "dipole_e_Å": -1.22}]}], "rates": {"about": "Rates are by transition-state theory, from each named method's energies on r²SCAN+rVV10's structures, with a value for each temperature. The spread is the range of the methods' logarithms. rev-vdW-DF2 and optB88-vdW are close kin, so their agreement shows little. Gases are ideal, with their translation, rigid rotation, symmetry number and spin. Calculated vibrations are r²SCAN+rVV10's harmonic ones, of the whole molecule and of the surface's light atoms that it engages. A small imaginary one counts as real, and any under 50 cm⁻¹ is raised to that. Every site is taken to cover 0.2 nm², to match the calculated one, to ignore its neighbours and to trap each molecule that strikes it while it's empty. Desorption follows from that by detailed balance. “At once” marks a constant over kT/h, about 10¹³ s⁻¹, where this theory fails and no spread is given. A reaction's rate is how fast an unreacted site is converted for good, if that were its only reaction. A product can fall back until its by-product leaves, or until a further step uses it up, which is assumed to take a second. Only the time that a site spends unreacted is counted, so a rate can exceed that step's. The rate includes the wait for a molecule, so it can't exceed the collisions, and methods that all reach that limit may still differ on the barrier. Tunnelling, other conformers and a weakly bound molecule's free gliding are left out, so the spread isn't the whole error. These are single steps on an ideal face, and not rates of growth.", "celsius": [150, 250, 350, 450], "gas_pressure_Pa": 10, "log10_collisions_with_a_site_per_second": [5.3, 5.2, 5.2, 5.1], "the_whole_molecule": {"vibrations": "calculated", "entropy_of_adsorption_J_per_mol_K_at_250_C_and_1_bar": -62, "desorption": {"log10_prefactor_per_second_at_250_C": 12.2, "arrhenius_activation_energy_eV_at_250_C": {"optB88-vdW": 0.02, "HSE06-D3(BJ)": 0.0, "ωB97M-V": 0.0}, "log10_rate_constant_per_second": {"r²SCAN+rVV10": [12.4, 12.4, 12.3, 12.3], "rev-vdW-DF2": [12.3, 12.3, 12.3, 12.2], "optB88-vdW": [11.9, 12.0, 12.0, 12.0], "HSE06-D3(BJ)": [12.2, 12.2, 12.2, 12.2], "ωB97M-V": [12.2, 12.2, 12.2, 12.2], "spread": [0.5, 0.4, 0.3, 0.3]}}, "log10_share_of_sites_taken_if_it_did_not_react": {"r²SCAN+rVV10": [-7.1, -7.2, -7.2, -7.2], "rev-vdW-DF2": [-7.0, -7.1, -7.1, -7.1], "optB88-vdW": [-6.7, -6.8, -6.9, -6.9], "HSE06-D3(BJ)": [-7.0, -7.0, -7.0, -7.1], "ωB97M-V": [-6.9, -7.0, -7.0, -7.0], "spread": [0.4, 0.4, 0.3, 0.3]}}, "reactions": [{"equation": "Ru(tmm)(CO)₂* + H₂ → Ru(tmm)(CO)₂(H₂), which leaves the face", "vibrations": "calculated", "over_its_transition_state_from_the_bound_molecule": {"log10_prefactor_per_second_at_250_C": 12.0, "arrhenius_activation_energy_eV_at_250_C": {"r²SCAN+rVV10": 0.82, "rev-vdW-DF2": 0.77, "optB88-vdW": 0.79, "HSE06-D3(BJ)": 0.82, "ωB97M-V": 0.86}, "log10_rate_constant_per_second": {"r²SCAN+rVV10": [2.2, 4.1, 5.3, 6.2], "rev-vdW-DF2": [2.8, 4.5, 5.7, 6.6], "optB88-vdW": [2.5, 4.3, 5.6, 6.4], "HSE06-D3(BJ)": [2.2, 4.0, 5.3, 6.2], "ωB97M-V": [1.7, 3.7, 5.0, 6.0], "spread": [1.1, 0.8, 0.7, 0.6]}}, "log10_reverse_rate_constant_per_second": {"r²SCAN+rVV10": [4.7, 6.4, 7.6, 8.5], "rev-vdW-DF2": [5.3, 6.9, 8.0, 8.8], "optB88-vdW": [6.3, 7.7, 8.7, 9.4], "HSE06-D3(BJ)": [3.9, 5.8, 7.1, 8.0], "ωB97M-V": [3.8, 5.7, 7.0, 8.0], "spread": [2.5, 2.0, 1.7, 1.4]}, "desorption_of_its_by_product": {"log10_rate_constant_per_second": {"r²SCAN+rVV10": [12.5, "at once", "at once", "at once"], "rev-vdW-DF2": ["at once", "at once", "at once", "at once"], "optB88-vdW": [11.4, 12.6, "at once", "at once"], "HSE06-D3(BJ)": [12.3, "at once", "at once", "at once"], "ωB97M-V": [12.2, "at once", "at once", "at once"]}}, "log10_chance_that_a_colliding_molecule_reacts_before_it_leaves": {"r²SCAN+rVV10": [-10.2, -8.3, -7.0, -6.1], "rev-vdW-DF2": [-9.5, -7.8, -6.5, -5.6], "optB88-vdW": [-9.4, -7.7, -6.5, -5.6], "HSE06-D3(BJ)": [-10.0, -8.2, -6.9, -6.0], "ωB97M-V": [-10.4, -8.5, -7.2, -6.2], "spread": [1.0, 0.8, 0.7, 0.6]}, "log10_rate_per_site_per_second_if_it_were_the_only_reaction": {"r²SCAN+rVV10": [-4.9, -3.1, -1.8, -0.9], "rev-vdW-DF2": [-4.2, -2.5, -1.4, -0.5], "optB88-vdW": [-4.1, -2.5, -1.3, -0.4], "HSE06-D3(BJ)": [-4.8, -3.0, -1.7, -0.8], "ωB97M-V": [-5.2, -3.3, -2.0, -1.1], "spread": [1.1, 0.8, 0.7, 0.7]}}, {"equation": "Ru(tmm)(CO)₂* + H₂ → RuH(CO)₂(tmm·H)*, and then RuC₆H₈O₂ leaves to the gas", "vibrations": "calculated", "over_its_transition_state_from_the_bound_molecule": {"log10_prefactor_per_second_at_250_C": 11.2, "log10_rate_constant_per_second": {"r²SCAN+rVV10": [1.4, 3.2, 4.5, 5.4], "rev-vdW-DF2": [1.9, 3.7, 4.9, 5.8], "optB88-vdW": [1.7, 3.5, 4.7, 5.6], "HSE06-D3(BJ)": [1.3, 3.2, 4.5, 5.4], "ωB97M-V": [0.9, 2.9, 4.2, 5.2], "spread": [1.0, 0.8, 0.7, 0.6]}}, "log10_rate_per_site_per_second_if_it_were_the_only_reaction": {"r²SCAN+rVV10": [-5.8, -3.9, -2.6, -1.7], "rev-vdW-DF2": [-5.1, -3.4, -2.2, -1.3], "optB88-vdW": [-5.0, -3.3, -2.1, -1.3], "HSE06-D3(BJ)": [-5.6, -3.8, -2.5, -1.6], "ωB97M-V": [-6.0, -4.1, -2.8, -1.9], "spread": [1.0, 0.8, 0.7, 0.6]}}, {"equation": "Ru(tmm)(CO)₂* + H₂ → Ru(tmm)(CO)(H₂)* + CO", "vibrations": "calculated", "over_its_transition_state_from_the_bound_molecule": {"log10_prefactor_per_second_at_250_C": 10.9, "log10_rate_constant_per_second": {"r²SCAN+rVV10": [-14.3, -9.5, -6.2, -3.8], "rev-vdW-DF2": [-14.5, -9.6, -6.3, -4.0], "optB88-vdW": [-14.1, -9.3, -6.1, -3.7], "HSE06-D3(BJ)": [-13.7, -9.0, -5.8, -3.5], "ωB97M-V": [-15.7, -10.6, -7.1, -4.7], "spread": [2.0, 1.6, 1.3, 1.2]}}, "log10_rate_per_site_per_second_if_it_were_the_only_reaction": {"r²SCAN+rVV10": [-21.4, -16.6, -13.4, -11.0], "rev-vdW-DF2": [-21.5, -16.7, -13.4, -11.1], "optB88-vdW": [-20.8, -16.1, -12.9, -10.6], "HSE06-D3(BJ)": [-20.7, -16.0, -12.8, -10.5], "ωB97M-V": [-22.6, -17.6, -14.2, -11.7], "spread": [1.9, 1.6, 1.4, 1.2]}}]}, "notes_on_the_results": {"doubts": ["The slab is undoped, so the field of the crystal's spontaneous polarisation isn't screened by carriers. Its lowest empty level lies at its back, which narrows its gap and can take an adsorbate's electron.", "D3's coefficients for Ru switch near these structures, by a step of about 0.11 eV for each such atom, so HSE06-D3(BJ)'s values are less sure."]}, "run_times": ["r²SCAN+rVV10 relaxation, with the learned potential PET-MAD choosing the steps, 16 runs (144 to 161 atoms): 55 to 230 s each on 16 vCPUs (AMD EPYC, Intel Xeon).", "r²SCAN+rVV10 single point, with a search for lower electronic states, 32 runs (144 to 161 atoms): 50 to 374 s each on 16 vCPUs (AMD EPYC, Intel Xeon).", "r²SCAN+rVV10 relaxation of a molecule in the DFT code, with the learned potential PET-MAD choosing the steps, 4 runs (2 to 17 atoms): 13 to 174 s each on 8 vCPUs (AMD EPYC, Intel Xeon).", "r²SCAN+rVV10 single point of a molecule in the DFT code, with a search for lower electronic states, 4 runs (2 to 17 atoms): 18 to 146 s each on 8 vCPUs (AMD EPYC, Intel Xeon).", "search for the step's paths with the learned potential PET-MAD and D3(BJ), 2 runs (161 atoms): 5,426 to 6,627 s each on 16 vCPUs (AMD EPYC).", "first guesses at the step's saddles with the learned potential PET-MAD and D3(BJ), 3 runs (161 atoms): 284 to 904 s each on 16 vCPUs (Intel Xeon).", "searches for saddles and their ends with a learned potential, and not DFT, 9 runs (161 atoms): 17 to 412 s each on one shared H100.", "turning groups about their bonds, with no energies, 3 runs: 3 to 5 s each on 4 vCPUs (AMD EPYC).", "checks of the proposed structures with the learned potential PET-MAD and D3(BJ), 3 runs (161 atoms): 263 to 659 s each on 8 vCPUs (AMD EPYC).", "search for the step's paths with the learned potential PET-MAD and D3(BJ) (161 atoms): 1,948 s on 32 vCPUs (Intel Xeon).", "r²SCAN+rVV10 search for saddles and their ends in the DFT code, with the learned potential PET-MAD choosing the steps, 3 runs (161 atoms): 1,645 to 5,664 s each on 32 vCPUs (Intel Xeon).", "r²SCAN+rVV10 search for saddles and their ends in the DFT code, with the learned potential PET-MAD choosing the steps, 4 runs (161 atoms): 943 to 3,970 s each on 16 vCPUs (AMD EPYC, Intel Xeon).", "anneals by molecular dynamics, and relaxations with a learned potential, and not DFT, 3 runs (144 to 161 atoms): 50 to 70 s each on one shared H100.", "rev-vdW-DF2 single point, with a search for lower electronic states, 4 runs (144 to 161 atoms): 42 to 134 s each on 16 vCPUs (AMD EPYC, Intel Xeon).", "optB88-vdW single point, with a search for lower electronic states, 4 runs (144 to 161 atoms): 33 to 132 s each on 16 vCPUs (AMD EPYC, Intel Xeon).", "HSE06-D3(BJ) single point, with a search for lower electronic states, 4 runs (144 to 161 atoms): 139 to 392 s each on 16 vCPUs (AMD EPYC, Intel Xeon).", "ωB97M-V single point, with a search for lower electronic states, 4 runs (144 to 161 atoms): 374 to 1,594 s each on 16 vCPUs (AMD EPYC, Intel Xeon).", "rev-vdW-DF2 single point of a molecule in the DFT code, with a search for lower electronic states, 4 runs (2 to 17 atoms): 10 to 66 s each on 8 vCPUs (AMD EPYC, Intel Xeon).", "optB88-vdW single point of a molecule in the DFT code, with a search for lower electronic states, 4 runs (2 to 17 atoms): 10 to 59 s each on 8 vCPUs (AMD EPYC, Intel Xeon).", "HSE06-D3(BJ) single point of a molecule in the DFT code, with a search for lower electronic states, 2 runs (2 atoms): 9 to 10 s each on 8 vCPUs (AMD EPYC).", "ωB97M-V single point of a molecule in the DFT code, with a search for lower electronic states, 2 runs (2 atoms): 24 to 25 s each on 8 vCPUs (AMD EPYC).", "rev-vdW-DF2 single points on 4 structures in the DFT code, with a search for lower electronic states, 2 runs (161 atoms): 233 to 249 s each on 16 vCPUs (AMD EPYC, Intel Xeon).", "optB88-vdW single points on 4 structures in the DFT code, with a search for lower electronic states, 2 runs (161 atoms): 210 to 513 s each on 16 vCPUs (Intel Xeon).", "HSE06-D3(BJ) single points on 4 structures in the DFT code, with a search for lower electronic states, 2 runs (161 atoms): 719 to 1,237 s each on 16 vCPUs (AMD EPYC, Intel Xeon).", "ωB97M-V single points on 4 structures in the DFT code, with a search for lower electronic states, 2 runs (161 atoms): 2,650 to 2,924 s each on 16 vCPUs (AMD EPYC, Intel Xeon).", "rev-vdW-DF2 single points on 5 structures in the DFT code, with a search for lower electronic states (161 atoms): 714 s on 16 vCPUs (Intel Xeon).", "optB88-vdW single points on 5 structures in the DFT code, with a search for lower electronic states (161 atoms): 341 s on 16 vCPUs (Intel Xeon).", "HSE06-D3(BJ) single points on 5 structures in the DFT code, with a search for lower electronic states (161 atoms): 1,458 s on 16 vCPUs (Intel Xeon).", "ωB97M-V single points on 5 structures in the DFT code, with a search for lower electronic states (161 atoms): 7,877 s on 16 vCPUs (Intel Xeon).", "HSE06-D3(BJ) single point of a molecule in the DFT code, with a search for lower electronic states, 2 runs (17 atoms): 36 to 101 s each on 16 vCPUs (AMD EPYC, Intel Xeon).", "ωB97M-V single point of a molecule in the DFT code, with a search for lower electronic states, 2 runs (17 atoms): 130 s each on 16 vCPUs (Intel Xeon).", "r²SCAN+rVV10 force constants by finite differences in the DFT code, 22 runs (144 to 161 atoms): 118 to 1,201 s each on 16 vCPUs (AMD EPYC, Intel Xeon).", "r²SCAN+rVV10 force constants by finite differences in the DFT code, 4 runs (2 to 17 atoms): 25 to 2,391 s each on 8 vCPUs (AMD EPYC, Intel Xeon)."]}